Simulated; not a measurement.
{"formula": "KNaRe2O8", "space_group": "C2/m", "property": "refractive index and optical absorption", "method": {"name": "r²SCAN by independent particles, moved to HSE06's gap, without excitons, local fields, phonons or spin–orbit coupling", "program": "dft", "known_error": "In our tests on 54 crystals with direct gaps over 1.2 eV, it missed the refractive index measured below the gap by 3% on average, while Abbe numbers were about a quarter too high, and absorption near the edge was often only half the measured."}, "notes": ["If p, d or f levels of Re form a band edge, spin–orbit coupling mixes them, which can brighten a weak or forbidden transition, though not one that parity forbids.", "The onsets share the error of HSE06's gap. In our tests on 35 oxides of early transition metals to which it gave over 4 eV, HSE06's gap was always wider than the measured one, mostly an edge of absorption, by 1.0 eV on average.", "Coordinates of k are in the reciprocal axes of the conventional cell.", "The remaining notes are on the crystal's structure and ground state.", "The gap in r²SCAN is typically 20 to 30% too narrow, by our tests."], "structure": {"cell": {"a": 10.671, "b": 5.874, "c": 6.807, "beta": 111.46}, "sites": [["K", "2a", 0, 0, 0], ["Na", "2d", 0, 0.5, 0.5], ["Re", "4i", 0.2113, 0, 0.6802], ["O", "4i", 0.1551, 0, 0.4078], ["O", "4i", 0.3853, 0, 0.7783], ["O", "8j", 0.1475, 0.2381, 0.761]], "relaxed_in": "r²SCAN", "starting_structure": "a calculated one from the Alexandria database"}, "values": {"refractive_index_at_long_wavelengths": 1.82, "electronic_permittivity": 3.31, "refractive_index_at_589_nm": 1.86, "refractive_index_at_589_nm_by_polarisation": {"nearly perpendicular to the ab plane": 1.84, "along b": 1.85, "at 9° from a": 1.88}, "birefringence_at_long_wavelengths": 0.035, "birefringence_at_589_nm": 0.037, "abbe_number": 32, "onset_of_direct_absorption_at_1_per_μm_eV": 5.87, "onset_above_band_gap_eV": 0.04, "onset_of_direct_absorption_at_10_per_μm_eV": 5.9, "direct_absorption_at_589_nm_per_μm": 0, "efficiency_of_an_ideal_solar_cell_0.5_μm_thick_by_direct_absorption_percent": 0.0}, "ground_state": {"method": "r²SCAN", "program": "dft", "energy_above_hull_meV_per_atom": 50, "magnetic_order": "none"}, "notes_on_the_results": {"notes": ["Every transition is moved up by 1.09 eV, which makes the least direct gap 5.87 eV, as in HSE06. The band gap in HSE06 is 5.83 eV, and without phonons nothing is absorbed between the two.", "The transition across r²SCAN's least direct gap, at a point near k = (0.02, 0.21, −0.5), is weak: its Kane energy 2|p|²/m is 0.29 eV, as a mean over polarisations. The first transition at that point whose mean Kane energy is 1 eV or more lies 0.09 eV higher. But absorption is strong just above that gap, so the transition across the least direct gap doesn't describe the edge.", "The polarisations' onsets lie close together: their spread, from where one reaches 1 per μm to where all do, is 0.03 eV.", "Up to 13 eV, the mean ε₂, smoothed by 0.1 eV, has peaks of 8.0 at 6.3 eV, 5.0 at 8.5 eV, 5.5 at 10.1 eV and 4.2 at 11.9 eV."]}, "run_times": {"this_property": ["HSE06 single point with band energies (12 atoms, 30 k-points, bands at 6 k-points): 16 s on 16 vCPUs (Intel Xeon).", "r²SCAN single point with independent-particle optics (12 atoms, 100 k-points, 99 bands, k·p interpolation between the k-points): 59 s on 4 vCPUs (Intel Xeon).", "r²SCAN single point with independent-particle optics (12 atoms, 100 k-points, 1 k-point for the optics, 36 empty bands): 22 s on 4 vCPUs (Intel Xeon).", "Together these used 9.7 vCPU-minutes."]}}